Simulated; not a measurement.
{"material": "amorphous SiO₂/largely crystalline HfO₂ with an oxide layer of U, at 10.9×10¹⁴ cations/cm²", "family": "thinner and thicker dipole layers between amorphous silica and largely crystalline hafnia", "design": {"dopant": "U", "codopant": null, "share": 50, "cations": 12}, "added_cations_1e14_per_cm2": {"U": 10.88}, "method": "Learned potentials made this structure. NEP89 quenched the two films, and PET-MAD relaxed them, and then, with every mass set to 25 u, melted the middle of the stack at 5000 K, held it at 3200 K for 4.5 ps, cooled it to 1400 K in 9 ps and then to 100 K, and relaxed it. r²SCAN at 500 eV (PAW, Γ point, dipole correction) then relaxed it for up to 12 steps, towards 0.12 eV/Å. Atoms tagged 0 stayed where the potentials put them, and those tagged 2 moved as one body. The undoped stacks' and crystalline oxides' values were calculated beforehand in the DFT code, with the same PAW files. A threshold shift is the vacuum step of a blank, which is the same stack with a layer of HfO₂, less this stack's. The blank's layer has as many cations as this one. What HSE06 adds to the blank is taken from a blank with eight. No cell was tested for whether bonds still join the silica to the hafnia.", "check_against_measurements": "At this dose the method failed its check. With La, Al and Y, mean shifts from the blank were 0.37 V off, where predicting no shift gives 0.29, though the three came out in the measured order. From the stack with no layer, which wasn't the check's zero, they were 0.20 V off. The measured values were interpolated or scaled from other doses, and the other elements and quantities are unchecked at this one. No measured shift was compared for U.", "limits": "There is no silicon channel, gate metal or fixed charge, and the layer was put at the interface by hand. The potentials have no explicit long-range electrostatics. PET-MAD's energies favour large dipoles more than r²SCAN's do, so it probably exaggerates differences between layers. The slab's free faces can set its gap. The melt's height is fixed by an assumed volume for each oxide, which the added thickness mostly repeats.", "note": "This is one small glass. Its step scatters from glass to glass by 0.6 to 1.2 V, depending on the layer, so only the mean of many is a prediction. A state's shares are as the DFT code divides it among the atoms, and another division would give other shares.", "zero_of_the_shifts": "The blank only adds HfO₂ to HfO₂, which should shift nothing, yet its vacuum step lies 0.41 ± 0.05 V from that of the stack with no layer, for an unknown cause. So the zero of these shifts is unsure by about that much, and those from the blank were mostly more negative than the measured ones. This layer's mean shift is negative from the blank and positive from the stack with no layer, so the calculation doesn't show which way it moves a threshold.", "threshold_shift_of_all_cells_V": {"mean": -0.301, "standard_error": 0.068, "cells": 117, "mean_from_the_stack_with_no_layer": 0.096}, "r2SCAN": {"vacuum_step_hafnia_less_silica_eV": -1.098, "slab_gap_eV": 1.544, "highest_filled_state_shares": {"O": 0.91, "Si": 0.0, "Hf": 0.04, "U": 0.05}, "lowest_empty_state_shares": {"O": 0.12, "Si": 0.0, "Hf": 0.0, "U": 0.88}, "threshold_shift_V": 0.537, "largest_force_left_eV_per_angstrom": 0.163, "dopants": {"U": {"effective_coordination_number": 4.42, "oxygen_bond_angstrom": 2.006, "share_of_its_oxygens_on_Si": 0.09, "share_of_its_oxygens_on_Hf": 0.38}}, "Si_O_Si_bridges": 46, "oxygens_on_one_Si": 4, "O_O_bonds": 0}, "structure_from_the_learned_potentials": {"cell_angstrom": [10.5, 10.5, 33.0], "elements": "O O Si Si Si O O O Si O O Si O O Si O Si O Si Si O O O O O Si O Si O O O O Si O Si Si O O Si O O O O Si O O O O O O Si O O Si O O O O O O Si O Si O Si Si O O O Si Si O O O O O O O Hf O O Hf O Hf O Hf Hf O Hf O Hf Hf O O Hf O O O Hf O O O O O O Hf O O Hf O O Hf O O Hf O Hf O Hf O Hf Hf Hf O Hf O Hf O O O Hf O O O O O O O O O Hf O O Hf O O O O O O U O O O O O O O O O O U O O O O O O O U O U O O O O U U O U U O O O U O O U U O U O", "tags": "111000111001100110111010000111100000001000100111101011110011111010111000221111211121221112211211222122211221112111112111122122111212121122111112111111111111111111111111111111111111111111111111", "positions_angstrom": [[5.042, 9.412, 10.837], [7.637, 3.099, 12.196], [0.725, 6.418, 11.031], [5.177, 0.056, 6.97], [10.236, 8.836, 7.356], [8.065, 0.122, 8.669], [5.132, 5.033, 12.904], [1.83, 10.308, 10.416], [6.282, 2.584, 11.528], [1.141, 4.42, 7.749], [4.697, 5.555, 5.789], [1.57, 3.353, 11.684], [6.602, 7.355, 18.146], [2.021, 5.082, 5.385], [1.091, 3.98, 6.183], [1.559, 7.774, 11.394], [4.602, 9.105, 12.372], [6.965, 6.523, 6.933], [9.038, 9.989, 9.804], [4.844, 4.742, 9.602], [1.057, 6.326, 9.442], [5.476, 10.496, 8.533], [7.986, 6.767, 9.315], [4.266, 1.364, 6.571], [8.49, 2.088, 6.94], [3.159, 6.142, 5.915], [2.283, 10.496, 5.599], [5.254, 0.312, 10.072], [1.45, 7.523, 16.679], [1.78, 2.582, 10.252], [5.081, 6.097, 10.442], [9.384, 10.019, 6.56], [2.674, 8.983, 6.113], [4.204, 9.258, 6.69], [2.622, 1.268, 6.583], [8.585, 3.684, 6.596], [8.774, 4.814, 7.777], [2.877, 6.382, 7.502], [2.391, 1.168, 9.741], [6.706, 0.15, 6.364], [2.934, 7.616, 5.231], [1.292, 8.655, 6.945], [8.292, 8.897, 10.754], [8.154, 0.487, 7.091], [1.854, 2.555, 6.005], [9.591, 0.685, 10.748], [3.229, 4.667, 9.402], [9.955, 4.121, 14.086], [5.536, 3.57, 10.474], [9.471, 7.399, 7.163], [4.324, 3.695, 13.336], [7.084, 4.106, 6.006], [7.128, 6.709, 11.859], [10.222, 0.876, 12.244], [6.442, 1.152, 10.788], [3.065, 9.537, 12.596], [10.009, 3.853, 5.75], [5.543, 4.683, 8.153], [5.471, 10.004, 13.374], [7.006, 2.285, 18.536], [8.25, 7.264, 10.831], [2.411, 5.332, 15.198], [1.722, 9.344, 11.736], [2.164, 1.002, 8.143], [5.552, 6.318, 11.981], [2.068, 5.464, 8.566], [0.538, 6.45, 19.475], [3.947, 1.26, 10.15], [5.21, 2.396, 12.796], [8.352, 6.4, 7.795], [6.032, 5.204, 6.679], [10.206, 9.215, 8.936], [9.18, 3.335, 26.124], [1.674, 10.196, 25.505], [7.558, 0.916, 24.038], [0.725, 6.963, 13.679], [7.67, 4.753, 17.454], [2.906, 3.523, 12.589], [3.117, 8.596, 25.954], [3.4, 8.032, 23.965], [2.024, 3.002, 16.798], [0.115, 10.366, 20.32], [9.759, 8.679, 27.769], [5.754, 3.434, 25.016], [1.705, 1.601, 27.43], [2.886, 1.559, 25.767], [5.749, 9.845, 21.53], [4.707, 5.616, 24.823], [8.489, 8.211, 19.188], [3.934, 3.378, 25.92], [8.492, 1.416, 25.92], [1.081, 5.289, 21.287], [9.945, 6.269, 21.946], [6.616, 4.752, 26.665], [5.8, 0.11, 24.927], [2.678, 5.668, 18.154], [9.571, 7.029, 25.883], [7.018, 7.742, 27.695], [5.742, 6.616, 26.744], [1.964, 1.141, 19.792], [9.685, 10.171, 25.629], [1.31, 3.551, 25.631], [1.786, 8.647, 27.584], [6.635, 2.17, 26.17], [4.732, 7.533, 12.621], [0.431, 6.922, 27.344], [1.528, 6.811, 25.645], [9.1, 2.25, 16.142], [8.171, 2.057, 22.518], [1.319, 10.494, 22.061], [1.697, 5.026, 27.653], [2.668, 1.526, 21.746], [7.191, 3.707, 23.622], [0.133, 4.859, 16.748], [8.19, 5.094, 22.142], [3.15, 9.637, 17.823], [8.525, 5.239, 25.885], [4.451, 2.52, 21.139], [0.704, 3.242, 23.61], [6.416, 7.103, 14.882], [10.238, 10.126, 23.574], [2.828, 5.172, 25.945], [0.317, 3.384, 27.325], [7.632, 9.782, 18.168], [8.187, 8.539, 26.29], [9.701, 1.419, 27.612], [2.669, 8.535, 22.109], [10.388, 3.995, 19.753], [3.957, 2.75, 18.377], [7.184, 10.332, 26.288], [5.393, 7.308, 23.707], [9.721, 5.21, 27.665], [9.642, 3.533, 22.306], [5.202, 8.387, 25.507], [7.143, 6.908, 25.21], [9.684, 1.184, 18.938], [3.747, 6.762, 27.005], [4.113, 0.02, 26.192], [6.164, 9.276, 23.395], [9.132, 1.077, 13.416], [10.432, 6.912, 23.877], [2.221, 1.857, 23.795], [5.022, 5.516, 16.746], [0.493, 10.269, 27.218], [6.488, 6.191, 22.298], [2.451, 6.635, 21.389], [9.668, 6.682, 11.31], [10.321, 9.191, 18.442], [4.292, 3.339, 14.927], [5.258, 4.859, 19.74], [2.701, 1.244, 17.717], [1.812, 8.866, 20.13], [0.511, 10.0, 12.585], [6.733, 8.495, 20.372], [3.857, 10.326, 21.964], [5.463, 9.114, 16.104], [4.844, 1.73, 24.238], [1.259, 5.234, 23.482], [8.062, 6.124, 20.073], [4.701, 7.88, 21.77], [1.012, 8.455, 23.26], [7.1, 6.059, 16.142], [9.929, 1.716, 24.204], [9.438, 8.848, 20.761], [6.815, 1.325, 14.931], [9.172, 9.936, 15.736], [1.12, 0.543, 16.949], [4.258, 7.72, 19.094], [4.936, 0.899, 17.054], [5.012, 0.886, 14.884], [6.761, 1.048, 21.37], [9.364, 0.419, 17.2], [9.454, 0.618, 21.879], [8.949, 6.483, 15.191], [0.578, 2.264, 12.373], [7.406, 3.518, 21.04], [5.84, 2.534, 19.862], [3.412, 4.459, 16.779], [9.088, 5.339, 24.041], [5.708, 6.668, 20.095], [0.386, 5.904, 15.092], [9.128, 6.862, 17.724], [5.164, 0.047, 19.534], [3.222, 0.699, 15.125], [5.432, 9.463, 17.905], [7.251, 4.232, 14.855], [1.048, 4.894, 11.559], [9.534, 5.178, 18.587], [1.852, 7.883, 18.439], [1.729, 3.342, 21.75], [8.455, 2.841, 14.235], [9.083, 8.513, 23.885]]}, "structure_after_r2SCAN": {"cell_angstrom": [10.5, 10.5, 33.0], "elements": "O O Si Si Si O O O Si O O Si O O Si O Si O Si Si O O O O O Si O Si O O O O Si O Si Si O O Si O O O O Si O O O O O O Si O O Si O O O O O O Si O Si O Si Si O O O Si Si O O O O O O O Hf O O Hf O Hf O Hf Hf O Hf O Hf Hf O O Hf O O O Hf O O O O O O Hf O O Hf O O Hf O O Hf O Hf O Hf O Hf Hf Hf O Hf O Hf O O O Hf O O O O O O O O O Hf O O Hf O O O O O O U O O O O O O O O O O U O O O O O O O U O U O O O O U U O U U O O O U O O U U O U O", "tags": "111000111001100110111010000111100000001000100111101011110011111010111000221111211121221112211211222122211221112111112111122122111212121122111112111111111111111111111111111111111111111111111111", "positions_angstrom": [[5.057, 9.479, 10.87], [7.593, 3.197, 12.219], [0.695, 6.452, 11.018], [5.177, 0.056, 6.97], [10.236, 8.836, 7.356], [8.065, 0.122, 8.669], [5.046, 5.079, 12.85], [1.824, 10.297, 10.405], [6.255, 2.64, 11.524], [1.141, 4.42, 7.749], [4.697, 5.555, 5.789], [1.498, 3.39, 11.71], [6.433, 7.601, 18.286], [2.021, 5.082, 5.385], [1.091, 3.98, 6.183], [1.448, 7.822, 11.472], [4.594, 9.167, 12.393], [6.965, 6.523, 6.933], [9.036, 9.986, 9.8], [4.826, 4.776, 9.586], [1.083, 6.362, 9.446], [5.476, 10.496, 8.533], [7.973, 6.766, 9.311], [4.266, 1.364, 6.571], [8.49, 2.088, 6.94], [3.159, 6.142, 5.915], [2.283, 10.496, 5.599], [5.251, 0.358, 10.065], [1.214, 7.743, 16.983], [1.727, 2.547, 10.324], [5.038, 6.151, 10.408], [9.384, 10.019, 6.56], [2.674, 8.983, 6.113], [4.204, 9.258, 6.69], [2.622, 1.268, 6.583], [8.585, 3.684, 6.596], [8.774, 4.814, 7.777], [2.877, 6.382, 7.502], [2.375, 1.169, 9.746], [6.706, 0.15, 6.364], [2.934, 7.616, 5.231], [1.292, 8.655, 6.945], [8.297, 8.892, 10.756], [8.154, 0.487, 7.091], [1.854, 2.555, 6.005], [9.562, 0.692, 10.755], [3.211, 4.652, 9.406], [10.018, 4.413, 14.266], [5.52, 3.626, 10.479], [9.471, 7.399, 7.163], [4.268, 3.74, 13.311], [7.084, 4.106, 6.006], [7.098, 6.705, 11.846], [10.134, 0.944, 12.26], [6.435, 1.218, 10.775], [3.046, 9.551, 12.596], [10.009, 3.853, 5.75], [5.543, 4.683, 8.153], [5.439, 10.069, 13.423], [6.785, 2.576, 18.7], [8.228, 7.261, 10.822], [2.438, 5.542, 15.402], [1.689, 9.396, 11.762], [2.164, 1.002, 8.143], [5.51, 6.366, 11.948], [2.068, 5.464, 8.566], [0.17, 6.714, 19.62], [3.933, 1.291, 10.139], [5.164, 2.445, 12.776], [8.352, 6.4, 7.795], [6.032, 5.204, 6.679], [10.206, 9.215, 8.936], [8.92, 3.609, 26.245], [1.414, 10.469, 25.627], [7.31, 1.189, 24.156], [0.687, 7.185, 13.927], [7.673, 4.836, 17.492], [2.818, 3.508, 12.646], [2.857, 8.87, 26.075], [3.155, 8.327, 24.046], [2.079, 3.074, 16.713], [-0.075, 10.616, 20.41], [9.498, 8.953, 27.89], [5.488, 3.735, 25.136], [1.445, 1.874, 27.552], [2.626, 1.833, 25.889], [5.518, 10.108, 21.637], [4.455, 5.902, 24.95], [8.377, 8.472, 19.278], [3.674, 3.651, 26.041], [8.231, 1.69, 26.041], [0.847, 5.553, 21.415], [9.723, 6.528, 22.105], [6.355, 5.026, 26.786], [5.539, 0.43, 25.058], [2.547, 5.914, 18.339], [9.311, 7.303, 26.004], [6.757, 8.016, 27.816], [5.482, 6.89, 26.865], [1.855, 1.438, 19.923], [9.425, 10.444, 25.75], [1.049, 3.825, 25.752], [1.526, 8.921, 27.705], [6.335, 2.411, 26.244], [4.732, 7.589, 12.614], [0.171, 7.196, 27.465], [1.268, 7.085, 25.766], [9.145, 2.46, 16.073], [7.977, 2.287, 22.649], [1.118, 10.783, 22.171], [1.437, 5.3, 27.774], [2.475, 1.826, 21.936], [6.993, 4.02, 23.799], [0.079, 5.071, 16.948], [7.997, 5.335, 22.351], [3.058, 9.769, 17.849], [8.264, 5.513, 26.006], [4.248, 2.828, 21.327], [0.445, 3.549, 23.747], [6.152, 7.126, 14.944], [10.031, 10.395, 23.696], [2.568, 5.446, 26.066], [0.057, 3.658, 27.446], [7.408, 10.065, 18.336], [7.927, 8.812, 26.412], [9.44, 1.693, 27.733], [2.427, 8.85, 22.152], [10.287, 4.256, 19.9], [3.83, 3.039, 18.494], [6.924, 10.606, 26.409], [5.133, 7.613, 23.838], [9.461, 5.484, 27.786], [9.428, 3.797, 22.395], [4.941, 8.661, 25.628], [6.896, 7.179, 25.315], [9.519, 1.522, 19.071], [3.486, 7.036, 27.127], [3.852, 0.294, 26.313], [5.898, 9.579, 23.513], [9.015, 1.146, 13.415], [10.224, 7.202, 24.023], [1.93, 2.131, 23.936], [4.984, 5.53, 16.871], [0.232, 10.543, 27.339], [6.273, 6.458, 22.445], [2.216, 6.96, 21.223], [9.632, 6.649, 11.311], [9.981, 9.536, 18.531], [4.274, 3.438, 14.91], [5.11, 5.146, 19.888], [2.651, 1.323, 17.942], [1.598, 9.228, 20.179], [0.528, 10.144, 12.619], [6.581, 8.752, 20.511], [3.634, 10.597, 22.072], [5.493, 9.387, 16.196], [4.57, 2.027, 24.315], [1.12, 5.547, 23.552], [7.852, 6.311, 20.224], [4.482, 8.154, 21.859], [0.796, 8.712, 23.322], [7.035, 6.198, 16.167], [9.664, 2.007, 24.306], [9.267, 9.096, 20.887], [6.775, 1.577, 15.031], [8.989, 10.17, 15.931], [0.982, 0.802, 17.228], [4.116, 7.944, 19.24], [4.707, 1.098, 17.137], [5.022, 1.005, 14.898], [6.542, 1.305, 21.493], [9.194, 0.717, 17.348], [9.25, 0.868, 21.999], [8.781, 6.745, 15.253], [0.372, 2.419, 12.403], [7.186, 3.778, 21.211], [5.635, 2.819, 20.046], [3.388, 4.494, 16.792], [9.011, 5.517, 24.216], [5.662, 6.909, 20.288], [0.317, 6.168, 15.336], [8.871, 7.029, 17.802], [4.915, 0.325, 19.632], [3.266, 0.683, 14.935], [5.316, 9.65, 18.021], [7.288, 4.379, 14.845], [1.05, 4.947, 11.566], [9.331, 5.354, 18.711], [1.939, 7.778, 18.747], [1.502, 3.612, 21.894], [8.53, 3.02, 14.187], [8.884, 8.784, 23.994]]}, "run_times": ["melt and quench of 2 cells with the learned potential PET-MAD, 64 runs (192 atoms): 3,184 to 7,906 s each on 4 vCPUs (AMD EPYC, Intel Xeon).", "r²SCAN relaxation, 128 runs (192 atoms): 1,016 to 10,690 s each on 16 vCPUs (AMD EPYC, Intel Xeon).", "HSE06 single point, 4 runs (192 atoms): 844 to 1,442 s each on 16 vCPUs (AMD EPYC)."]}